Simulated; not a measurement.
{"formula": "Cu2MgMn3O8", "space_group": "P4_332", "property": "magnetocrystalline anisotropy and orbital moments", "method": {"name": "r²SCAN with spin–orbit coupling, by second variation with a local stand-in for r²SCAN's exchange–correlation kernel in the spins' response", "program": "dft", "known_error": "We haven't tested its orbital moments against measurements."}, "notes": ["The crystal and its order are cubic, so to second order in the coupling no direction is favoured. The fourth-order constant that is left isn't calculated.", "Orbital moments are means over a site's atoms, within atomic spheres, in second variation, and positive where parallel to the atom's spin.", "The finest k-mesh has 32 points, with 302 empty bands and a smearing of 0.05 eV.", "The remaining notes are on the crystal's structure and ground state.", "In our tests on oxides, the gap in r²SCAN with a U missed measured ones by 0.5 eV on average, and was about as often too wide as too narrow.", "r²SCAN+U can choose the wrong magnetic order, or give one to a crystal that really has none."], "structure": {"cell": {"a": 8.298}, "sites": [["Cu", "8c", 0.5068, 0.5068, 0.5068], ["Mg", "4a", 0.125, 0.125, 0.125], ["Mn", "12d", 0.125, 0.6195, 0.6305], ["O", "8c", 0.3652, 0.3652, 0.3652], ["O", "24e", 0.0981, 0.8768, 0.1059]], "relaxed_in": "r²SCAN+U (U = 3 eV on Cu and 1.7 eV on Mn)", "starting_structure": "a calculated one from the Materials Project"}, "values": {"anisotropy_constant_MJ_per_m3": null, "spin_magnetisation_T": 0.73, "orbital_moments_μB": {"spins along a": {"Cu": 0.018, "Mn": -0.014}}}, "measured": ["Measured on CuMg0.5Mn1.5O4 (alloy, spinel, Fd-3m): saturation moment per atom 0.489 μB (4.2 K, treated at 900 C in O2, cooled very slowly).", "Measured on CuMg0.5Mn1.5O4 (alloy, spinel, Fd-3m): saturation moment per atom 0.399 μB (4.2 K, treated at 900 C in O2, furnace cooled)."], "ground_state": {"method": "r²SCAN+U", "program": "dft", "energy_above_hull_meV_per_atom": 1, "magnetic_order": "ferromagnetic"}, "notes_on_the_results": {"notes": ["Spin–orbit coupling is added to the collinear state by second variation. In r²SCAN the spin moments within atomic spheres are Cu −0.11, Mn 2.65 μB. This calculation leaves out the U, so its moments and gap differ from the ground state's. Without spin–orbit coupling, and on a rough k-mesh, the gap is about 0.5 eV."]}, "run_times": {"this_property": ["r²SCAN single point with force-theorem magnetic anisotropy (56 atoms, 32 k-points, spin-polarised): 3.4 min on 16 vCPUs (AMD EPYC)."]}}